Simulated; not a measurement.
{"formula": "SrCa2Ga6", "space_group": "P6/mmm", "property": "plasma frequency and Fermi velocity", "method": {"name": "r²SCAN", "program": "The DFT code and BoltzTraP2 26.3.1", "known_error": "In our tests on 28 metals, its plasma frequencies missed the measured ones by 13% in the median and were mostly too high, most of all in the magnets Fe and FeSn, at 1.7 and 2.6 times the measured."}, "notes": ["BoltzTraP2 interpolated the bands from 1365 irreducible k-points. The sums over the Fermi surface are at 300 K, without spin–orbit coupling. The plasma frequency is Drude's, unscreened. All electrons are taken to have one mean free path λ, which isn't calculated. Correlations that make electrons heavier are left out."], "values": {"plasma_frequency_eV": 3.77, "rms_fermi_velocity_1e5_m_per_s": 5.66, "resistivity_times_mean_free_path_1e-16_ohm_m2": 21.1, "lowest_plasma_frequency_eV": 3.23, "highest_plasma_frequency_eV": 4.02, "resistivity_times_mean_free_path_along_best_axis_1e-16_ohm_m2": 19.1, "resistivity_times_mean_free_path_along_worst_axis_1e-16_ohm_m2": 26.9}, "structure": {"cell": {"a": 7.382, "c": 4.554}, "sites": [["Sr", "1a", 0, 0, 0], ["Ca", "2c", "1/3", "2/3", 0], ["Ga", "6k", 0.3355, 0, 0.5]], "relaxed_in": "r²SCAN", "starting_structure": "a calculated one from the Alexandria database"}, "ground_state": {"method": "r²SCAN", "program": "dft", "energy_above_hull_meV_per_atom": 20, "magnetic_order": "none"}, "notes_on_the_results": {"notes": ["The plasma frequency is 4.02 eV in the ab plane and 3.23 along c, with a root mean square of 3.77. On their own k-mesh, these sums have 0.41 states per eV and atom at the Fermi level.", "The resistivity times λ is 19.1 × 10⁻¹⁶ Ω m² in the ab plane and 26.9 along c, with a harmonic mean of 21.1."]}, "run_times": {"this_property": ["r²SCAN single point with band energies, 2 runs (9 atoms, 243 k-points): 17 s (bands at 48 k-points) and 23 s (bands at 96 k-points) on 4 vCPUs (AMD EPYC).", "r²SCAN single point with band energies, 7 runs (9 atoms, 243 k-points): from 10 s (bands at 320 k-points) to 29 s (bands at 1,365 k-points) on 16 vCPUs (AMD EPYC), summing to 1.8 min.", "BoltzTraP2, band interpolation and Boltzmann transport, 5 runs (9 atoms, 6 bands): from 5 s (231 irreducible k-points) to 16 s (1,365 irreducible k-points) on 4 vCPUs (AMD EPYC), summing to 39 s.", "Together these used 35 vCPU-minutes."]}}